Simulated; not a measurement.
{"formula": "Sr2Mg3Zn2", "space_group": "C2/m", "property": "plasma frequency and Fermi velocity", "method": {"name": "r²SCAN", "program": "The DFT code and BoltzTraP2 26.3.1", "known_error": "In our tests on 28 metals, its plasma frequencies missed the measured ones by 13% in the median and were mostly too high, most of all in the magnets Fe and FeSn, at 1.7 and 2.6 times the measured."}, "notes": ["BoltzTraP2 interpolated the bands from 6641 irreducible k-points. The sums over the Fermi surface are at 300 K, without spin–orbit coupling. The plasma frequency is Drude's, unscreened. All electrons are taken to have one mean free path λ, which isn't calculated. Correlations that make electrons heavier are left out."], "structure": {"cell": {"a": 11.678, "b": 4.596, "c": 8.053, "beta": 118.36}, "sites": [["Sr", "4i", 0.3634, 0, 0.2255], ["Mg", "2a", 0, 0, 0], ["Mg", "4i", 0.145, 0, 0.4315], ["Zn", "4i", 0.3596, 0, 0.7982]], "relaxed_in": "r²SCAN", "starting_structure": "a calculated one from the Alexandria database"}, "values": {"plasma_frequency_eV": 4.48, "rms_fermi_velocity_1e5_m_per_s": 5.67, "resistivity_times_mean_free_path_1e-16_ohm_m2": 15.7, "lowest_plasma_frequency_eV": 3.32, "highest_plasma_frequency_eV": 5.23, "resistivity_times_mean_free_path_along_best_axis_1e-16_ohm_m2": 12.4, "resistivity_times_mean_free_path_along_worst_axis_1e-16_ohm_m2": 24.6}, "ground_state": {"method": "r²SCAN", "program": "dft", "energy_above_hull_meV_per_atom": 17, "magnetic_order": "none"}, "notes_on_the_results": {"notes": ["The plasma frequency is 5.23 eV along b, 4.67 at 17° from [101] and 3.32 at 6° from [10−1], with a root mean square of 4.48. On their own k-mesh, these sums have 0.65 states per eV and atom at the Fermi level.", "The resistivity times λ is 12.4 × 10⁻¹⁶ Ω m² along b, 14.3 at 14° from [101] and 24.6 at 10° from [10−1], with a harmonic mean of 15.7."]}, "run_times": {"this_property": ["r²SCAN single point with band energies, 10 runs (7 atoms, 240 k-points): from 10 s (bands at 116 k-points) to 49 s (bands at 3,320 k-points) on 16 vCPUs (AMD EPYC), summing to 3.5 min.", "BoltzTraP2, band interpolation and Boltzmann transport, 4 runs (7 atoms, 5 bands): from 5 s (116 irreducible k-points) to 23 s (2,220 irreducible k-points) on 4 vCPUs (AMD EPYC), summing to 43 s.", "BoltzTraP2, band interpolation and Boltzmann transport (7 atoms, 5 bands, 6,641 irreducible k-points): 93 s on 32 vCPUs (AMD EPYC).", "Together these used 1.8 vCPU-hours."]}}